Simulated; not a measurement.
{"formula": "AcFeSbO6", "space_group": "P-31c", "property": "refractive index and optical absorption", "method": {"name": "r²SCAN+U by independent particles, moved to HSE06's gap, without excitons, local fields, phonons or spin–orbit coupling", "program": "dft", "known_error": "We have no test on magnets, and in our tests on 54 other crystals with direct gaps over 1.2 eV, it missed the refractive index measured below the gap by 3% on average."}, "notes": ["HSE06 can hold up moments and open a false gap in a compound that is really a metal, as many with one d electron or a mixed valence are.", "The onsets share the error of HSE06's gap. In our tests on 44 magnetic insulators of 3d metals, HSE06 missed the measured gap, mostly an edge of absorption, by 0.7 eV on average, and was usually too wide.", "The remaining notes are on the crystal's structure and ground state.", "In our tests on oxides, the gap in r²SCAN with a U missed measured ones by 0.5 eV on average, and was about as often too wide as too narrow.", "r²SCAN+U can choose the wrong magnetic order, or give one to a crystal that really has none."], "caution": "Some of these results are doubtful; see the notes after them.", "values": {"refractive_index_at_long_wavelengths": 2.21, "electronic_permittivity": 4.88, "refractive_index_at_589_nm": 2.21, "refractive_index_at_589_nm_by_polarisation": {"across c": 2.27, "along c": 2.09}, "birefringence_at_long_wavelengths": 0.307, "birefringence_at_589_nm": 0.8, "abbe_number": null, "onset_of_direct_absorption_at_1_per_μm_eV": 1.55, "onset_above_band_gap_eV": 0.09, "onset_of_direct_absorption_at_10_per_μm_eV": 1.99, "direct_absorption_at_589_nm_per_μm": 14, "efficiency_of_an_ideal_solar_cell_0.5_μm_thick_by_direct_absorption_percent": 25.8}, "structure": {"cell": {"a": 5.207, "c": 10.797}, "sites": [["Fe", "2c", "1/3", "2/3", 0.25], ["Ac", "2b", 0, 0, 0], ["Sb", "2d", "2/3", "1/3", 0.25], ["O", "12i", 0.0044, 0.3826, 0.1474]], "relaxed_in": "r²SCAN+U (U = 2.5 eV on Fe)", "starting_structure": "a calculated one from the Alexandria database"}, "ground_state": {"method": "r²SCAN+U", "program": "dft", "energy_above_hull_meV_per_atom": 37, "magnetic_order": "ferromagnetic"}, "notes_on_the_results": {"notes": ["Every transition is moved up by 1.14 eV, which makes the least direct gap 1.54 eV, as in HSE06. The band gap in HSE06 is 1.46 eV, and without phonons nothing is absorbed between the two.", "The transition across r²SCAN+U's least direct gap, at M, is weak: its Kane energy 2|p|²/m is 0.17 eV, as a mean over polarisations (0.23 across c and 0.07 along c). No transition at that point up to 3.0 eV higher has a mean Kane energy of 1 eV.", "Some polarisation reaches 1 per μm at 1.54 eV, and at 1.84 eV all of them do, a spread of 0.30 eV. By axis, it is first reached at 1.55 eV across c and 1.61 eV along c.", "Up to 9 eV, the mean ε₂, smoothed by 0.1 eV, has peaks of 2.2 at 2.0 eV, 3.3 at 3.1 eV, 3.9 at 5.3 eV and 3.0 at 7.3 eV.", "Light of 589 nm lies above the direct gap, so the index there is the real part of a complex one, which we haven't tested and which can change fast with the wavelength. The mean index doesn't rise from 656 nm to 486, where it is 2.51 and 2.29, so it has no Abbe number.", "Sunlight (AM1.5G) offers 30.4 mA/cm² above the band gap of 1.46 eV, of which a film 500 nm thick on a mirror, with no reflection at its front, absorbs 24.2 by direct transitions. With only the radiative loss of a perfect absorber with that gap, a film's efficiency would be 25.8%. That is as uncertain as the absorption near the edge.", "The shift exceeds the gap that it corrects, so the strength of the absorption near the edge is uncertain. Where that absorption is strong, the index is uncertain too, even at long wavelengths. In a magnet one shift for all transitions is crude, and those within an ion's own shell, which colour many such crystals, are missing. Its magnetic order, with its orbitals, has less symmetry than the given structure, and so adds to any difference between polarisations. Domains, or warmth, would average that part out. If p, d or f levels of Sb form a band edge, spin–orbit coupling mixes them, which can brighten a weak or forbidden transition, though not one that parity forbids, and can shrink the spread between polarisations.", "The order of its spins splits polarisations that the given structure makes alike, so the spread of the onsets is unsure, and the birefringence may owe something to that order.", "The remaining notes are on the crystal's structure and ground state.", "A distortion to a lower symmetry strains the crystal by up to 2.7% and shifts atoms by up to 0.10 Å, which is averaged out in the structure that is given."]}, "run_times": {"this_property": ["HSE06 single point with band energies (18 atoms, 30 k-points, bands at 4 k-points, spin-polarised): 68 s on 32 vCPUs (Intel Xeon).", "r²SCAN+U single point with independent-particle optics, 2 runs (18 atoms, 147 k-points, spin-polarised): 71 s (1 k-point for the optics, 56 empty bands) and 13 min (89 empty bands, k·p interpolation between the k-points) on 16 vCPUs (Intel Xeon).", "Together these used 4.4 vCPU-hours."]}}